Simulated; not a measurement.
{"series": "recombinative desorption, as the face changes (reaction: H* + H* → H₂(g); crystal: Si; cover of the other sites: Cl; site's atoms: Si and Ge)", "what_changes": "the face", "about": "These values are gathered from the members' own records, and the series may have further members that aren't given here. A pair of members is compared in the methods that have both. The methods disagree on it if two put it in opposite orders, each by more than any stated margin, and it's otherwise too close to tell if one is within that margin. Signs are counted likewise. A percentage is null where the mean size is within the margin. Agreement between methods doesn't show that they're right.", "quantities": [{"quantity": "the barrier from the lowest earlier minimum on the surface to the saddle, in eV", "methods_and_checks": [{"for": ["(001)-2×1 with rebonded SB steps, at two neighbouring rebonded atoms at a step's foot (Si–H and Ge–H)"], "about": "Plane-wave PAW DFT on slabs in the DFT code, with no zero-point terms. A learned potential proposed the structures, r²SCAN+rVV10 converged them, and any other method is a single point on those. This sort of step missed our check against measurements. Against 6 measured barriers to the desorption of H₂ from Si, Ge and diamond, and of HCl and HBr from Ge, with zero-point terms added and the lowest of our mechanisms for each, r²SCAN+rVV10 was off by 0.33 eV on average (15% of their mean size), and too high in 4. On the same structures the error was 0.34 eV (15%) in HSE06-D3(BJ), 0.43 eV (19%) in rev-vdW-DF2, 0.49 eV (21%) in RPBE. Of 8 differences over 0.3 eV between those cases, r²SCAN+rVV10 had the right sign in 8, and was off by 0.63 eV (39%) on average. Most of the references rest on desorption peaks with an assumed prefactor, and are uncertain by about 15%. The largest misses, on diamond, are each for one mechanism. RPBE has no dispersion term, so can put a state that dispersion binds, as it does a large adsorbed molecule, far too high. The methods' agreement is therefore also counted without it."}, {"for": ["(001)-2×1, at the two atoms of one dimer (Si–H and Ge–H)"], "about": "Plane-wave PAW DFT on slabs in the DFT code, with no zero-point terms. A learned potential proposed the structures, r²SCAN+rVV10 converged them, and any other method is a single point on those. This sort of step missed our check against measurements. Against 6 measured barriers to the desorption of H₂ from Si, Ge and diamond, and of HCl and HBr from Ge, with zero-point terms added and the lowest of our mechanisms for each, r²SCAN+rVV10 was off by 0.33 eV on average (15% of their mean size), and too high in 4. On the same structures the error was 0.34 eV (15%) in HSE06-D3(BJ), 0.43 eV (19%) in rev-vdW-DF2, 0.49 eV (21%) in RPBE. Of 8 differences over 0.3 eV between those cases, r²SCAN+rVV10 had the right sign in 8, and was off by 0.63 eV (39%) on average. Most of the references rest on desorption peaks with an assumed prefactor, and are uncertain by about 15%. The largest misses, on diamond, are each for one mechanism. RPBE has no dispersion term, so can put a state that dispersion binds, as it does a large adsorbed molecule, far too high. The methods' agreement is therefore also counted without it. A value “on a cluster” is a hybrid's on the slab, corrected to the named method on a cluster that is cut from it, and so isn't independent of that hybrid's."}], "members": [{"member": "(001)-2×1 with rebonded SB steps, at two neighbouring rebonded atoms at a step's foot (Si–H and Ge–H)", "r²SCAN+rVV10": 2.0, "HSE06-D3(BJ)": 2.0, "rev-vdW-DF2": 1.69, "RPBE": 1.74}, {"member": "(001)-2×1, at the two atoms of one dimer (Si–H and Ge–H)", "note": "Its own record lists a doubt.", "r²SCAN+rVV10": 2.25, "CCSD(T) on a cluster": 2.51, "HSE06-D3(BJ)": 2.25, "rev-vdW-DF2": 2.03, "RPBE": 2.06, "ωB97M-V": 2.5}], "agreement": {"margin": 0.03, "all methods but RPBE and CCSD(T) on a cluster": {"on_each_member's_sign": {"agree": 2, "disagree": 0}, "on_each_pair's_order": {"agree": 1, "disagree": 0}}, "all methods": {"on_each_member's_sign": {"agree": 2, "disagree": 0}, "on_each_pair's_order": {"agree": 1, "disagree": 0}}, "HSE06-D3(BJ) against r²SCAN+rVV10": {"on_each_member's_sign": {"agree": 2, "disagree": 0}, "on_each_pair's_order": {"agree": 1, "disagree": 0}, "mean_difference": 0.0, "mean_absolute_difference_as_percent_of_the_mean_size": 0.0, "mean_absolute_difference_in_changes_between_members_as_percent_of_their_mean_size": 0.0}, "rev-vdW-DF2 against r²SCAN+rVV10": {"on_each_member's_sign": {"agree": 2, "disagree": 0}, "on_each_pair's_order": {"agree": 1, "disagree": 0}, "mean_difference": -0.265, "mean_absolute_difference_as_percent_of_the_mean_size": 12.5, "mean_absolute_difference_in_changes_between_members_as_percent_of_their_mean_size": 36.0}, "RPBE against r²SCAN+rVV10": {"on_each_member's_sign": {"agree": 2, "disagree": 0}, "on_each_pair's_order": {"agree": 1, "disagree": 0}, "mean_difference": -0.225, "mean_absolute_difference_as_percent_of_the_mean_size": 10.6, "mean_absolute_difference_in_changes_between_members_as_percent_of_their_mean_size": 28.0}}}, {"quantity": "the largest rise on the whole way from the reactants to the products, any desorption included, in eV", "methods_and_checks": [{"for": ["(001)-2×1 with rebonded SB steps, at two neighbouring rebonded atoms at a step's foot (Si–H and Ge–H)"], "about": "Plane-wave PAW DFT on slabs in the DFT code, with no zero-point terms. A learned potential proposed the structures, r²SCAN+rVV10 converged them, and any other method is a single point on those. This sort of step missed our check against measurements. Against 6 measured barriers to the desorption of H₂ from Si, Ge and diamond, and of HCl and HBr from Ge, with zero-point terms added and the lowest of our mechanisms for each, r²SCAN+rVV10 was off by 0.33 eV on average (15% of their mean size), and too high in 4. On the same structures the error was 0.34 eV (15%) in HSE06-D3(BJ), 0.43 eV (19%) in rev-vdW-DF2, 0.49 eV (21%) in RPBE. Of 8 differences over 0.3 eV between those cases, r²SCAN+rVV10 had the right sign in 8, and was off by 0.63 eV (39%) on average. Most of the references rest on desorption peaks with an assumed prefactor, and are uncertain by about 15%. The largest misses, on diamond, are each for one mechanism. RPBE has no dispersion term, so can put a state that dispersion binds, as it does a large adsorbed molecule, far too high. The methods' agreement is therefore also counted without it."}, {"for": ["(001)-2×1, at the two atoms of one dimer (Si–H and Ge–H)"], "about": "Plane-wave PAW DFT on slabs in the DFT code, with no zero-point terms. A learned potential proposed the structures, r²SCAN+rVV10 converged them, and any other method is a single point on those. This sort of step missed our check against measurements. Against 6 measured barriers to the desorption of H₂ from Si, Ge and diamond, and of HCl and HBr from Ge, with zero-point terms added and the lowest of our mechanisms for each, r²SCAN+rVV10 was off by 0.33 eV on average (15% of their mean size), and too high in 4. On the same structures the error was 0.34 eV (15%) in HSE06-D3(BJ), 0.43 eV (19%) in rev-vdW-DF2, 0.49 eV (21%) in RPBE. Of 8 differences over 0.3 eV between those cases, r²SCAN+rVV10 had the right sign in 8, and was off by 0.63 eV (39%) on average. Most of the references rest on desorption peaks with an assumed prefactor, and are uncertain by about 15%. The largest misses, on diamond, are each for one mechanism. RPBE has no dispersion term, so can put a state that dispersion binds, as it does a large adsorbed molecule, far too high. The methods' agreement is therefore also counted without it. A value “on a cluster” is a hybrid's on the slab, corrected to the named method on a cluster that is cut from it, and so isn't independent of that hybrid's."}], "members": [{"member": "(001)-2×1 with rebonded SB steps, at two neighbouring rebonded atoms at a step's foot (Si–H and Ge–H)", "r²SCAN+rVV10": 2.02, "HSE06-D3(BJ)": 2.05, "rev-vdW-DF2": 1.89, "RPBE": 1.74}, {"member": "(001)-2×1, at the two atoms of one dimer (Si–H and Ge–H)", "note": "Its own record lists a doubt.", "r²SCAN+rVV10": 2.25, "CCSD(T) on a cluster": 2.51, "HSE06-D3(BJ)": 2.25, "rev-vdW-DF2": 2.03, "RPBE": 2.06, "ωB97M-V": 2.5}], "agreement": {"margin": 0.03, "all methods but RPBE and CCSD(T) on a cluster": {"on_each_member's_sign": {"agree": 2, "disagree": 0}, "on_each_pair's_order": {"agree": 1, "disagree": 0}}, "all methods": {"on_each_member's_sign": {"agree": 2, "disagree": 0}, "on_each_pair's_order": {"agree": 1, "disagree": 0}}, "HSE06-D3(BJ) against r²SCAN+rVV10": {"on_each_member's_sign": {"agree": 2, "disagree": 0}, "on_each_pair's_order": {"agree": 1, "disagree": 0}, "mean_difference": 0.015, "mean_absolute_difference_as_percent_of_the_mean_size": 0.7, "mean_absolute_difference_in_changes_between_members_as_percent_of_their_mean_size": 13.0}, "rev-vdW-DF2 against r²SCAN+rVV10": {"on_each_member's_sign": {"agree": 2, "disagree": 0}, "on_each_pair's_order": {"agree": 1, "disagree": 0}, "mean_difference": -0.175, "mean_absolute_difference_as_percent_of_the_mean_size": 8.2, "mean_absolute_difference_in_changes_between_members_as_percent_of_their_mean_size": 39.1}, "RPBE against r²SCAN+rVV10": {"on_each_member's_sign": {"agree": 2, "disagree": 0}, "on_each_pair's_order": {"agree": 1, "disagree": 0}, "mean_difference": -0.235, "mean_absolute_difference_as_percent_of_the_mean_size": 11.0, "mean_absolute_difference_in_changes_between_members_as_percent_of_their_mean_size": 39.1}}}, {"quantity": "the reaction energy, in eV", "methods_and_checks": [{"for": ["(001)-2×1 with rebonded SB steps, at two neighbouring rebonded atoms at a step's foot (Si–H and Ge–H)"], "about": "Plane-wave PAW DFT on slabs in the DFT code, with no zero-point terms. A learned potential proposed the structures, r²SCAN+rVV10 converged them, and any other method is a single point on those. This sort of step missed our check against measurements. Against 6 measured barriers to the desorption of H₂ from Si, Ge and diamond, and of HCl and HBr from Ge, with zero-point terms added and the lowest of our mechanisms for each, r²SCAN+rVV10 was off by 0.33 eV on average (15% of their mean size), and too high in 4. On the same structures the error was 0.34 eV (15%) in HSE06-D3(BJ), 0.43 eV (19%) in rev-vdW-DF2, 0.49 eV (21%) in RPBE. Of 8 differences over 0.3 eV between those cases, r²SCAN+rVV10 had the right sign in 8, and was off by 0.63 eV (39%) on average. Most of the references rest on desorption peaks with an assumed prefactor, and are uncertain by about 15%. The largest misses, on diamond, are each for one mechanism. RPBE has no dispersion term, so can put a state that dispersion binds, as it does a large adsorbed molecule, far too high. The methods' agreement is therefore also counted without it."}, {"for": ["(001)-2×1, at the two atoms of one dimer (Si–H and Ge–H)"], "about": "Plane-wave PAW DFT on slabs in the DFT code, with no zero-point terms. A learned potential proposed the structures, r²SCAN+rVV10 converged them, and any other method is a single point on those. This sort of step missed our check against measurements. Against 6 measured barriers to the desorption of H₂ from Si, Ge and diamond, and of HCl and HBr from Ge, with zero-point terms added and the lowest of our mechanisms for each, r²SCAN+rVV10 was off by 0.33 eV on average (15% of their mean size), and too high in 4. On the same structures the error was 0.34 eV (15%) in HSE06-D3(BJ), 0.43 eV (19%) in rev-vdW-DF2, 0.49 eV (21%) in RPBE. Of 8 differences over 0.3 eV between those cases, r²SCAN+rVV10 had the right sign in 8, and was off by 0.63 eV (39%) on average. Most of the references rest on desorption peaks with an assumed prefactor, and are uncertain by about 15%. The largest misses, on diamond, are each for one mechanism. RPBE has no dispersion term, so can put a state that dispersion binds, as it does a large adsorbed molecule, far too high. The methods' agreement is therefore also counted without it. A value “on a cluster” is a hybrid's on the slab, corrected to the named method on a cluster that is cut from it, and so isn't independent of that hybrid's."}], "members": [{"member": "(001)-2×1 with rebonded SB steps, at two neighbouring rebonded atoms at a step's foot (Si–H and Ge–H)", "r²SCAN+rVV10": 2.02, "HSE06-D3(BJ)": 2.05, "rev-vdW-DF2": 1.89, "RPBE": 1.73}, {"member": "(001)-2×1, at the two atoms of one dimer (Si–H and Ge–H)", "note": "Its own record lists a doubt.", "r²SCAN+rVV10": 1.88, "CCSD(T) on a cluster": 1.95, "HSE06-D3(BJ)": 1.86, "rev-vdW-DF2": 1.54, "RPBE": 1.39, "ωB97M-V": 2.02}], "agreement": {"margin": 0.03, "all methods but RPBE and CCSD(T) on a cluster": {"on_each_member's_sign": {"agree": 2, "disagree": 0}, "on_each_pair's_order": {"agree": 1, "disagree": 0}}, "all methods": {"on_each_member's_sign": {"agree": 2, "disagree": 0}, "on_each_pair's_order": {"agree": 1, "disagree": 0}}, "HSE06-D3(BJ) against r²SCAN+rVV10": {"on_each_member's_sign": {"agree": 2, "disagree": 0}, "on_each_pair's_order": {"agree": 1, "disagree": 0}, "mean_difference": 0.005, "mean_absolute_difference_as_percent_of_the_mean_size": 1.3, "mean_absolute_difference_in_changes_between_members_as_percent_of_their_mean_size": 35.7}, "rev-vdW-DF2 against r²SCAN+rVV10": {"on_each_member's_sign": {"agree": 2, "disagree": 0}, "on_each_pair's_order": {"agree": 1, "disagree": 0}, "mean_difference": -0.235, "mean_absolute_difference_as_percent_of_the_mean_size": 12.1, "mean_absolute_difference_in_changes_between_members_as_percent_of_their_mean_size": 150.0}, "RPBE against r²SCAN+rVV10": {"on_each_member's_sign": {"agree": 2, "disagree": 0}, "on_each_pair's_order": {"agree": 1, "disagree": 0}, "mean_difference": -0.39, "mean_absolute_difference_as_percent_of_the_mean_size": 20.0, "mean_absolute_difference_in_changes_between_members_as_percent_of_their_mean_size": 142.9}}}]}